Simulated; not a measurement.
{"formula": "Co3Cr4(PO4)6", "space_group": "P-1", "property": "surface energy and band edges", "of": {"face": "(0 1 -1)", "terminations": ["O, with Co at 0.58 Å and O at 1.30 Å beneath it as cut", "O, with O at 1.30 Å, PO at 1.45 Å, O at 1.78 Å, CrO at 1.90 Å, PO3 at 2.25 Å, Cr at 2.94 Å, PO2 at 3.12 Å and CoO at 3.78 Å beneath it as cut"]}, "method": {"name": "r²SCAN+U (U = 2.3 eV on Co and 1 eV on Cr) on a slab", "program": "dft"}, "notes": ["The cut isn't flat, but goes round some atoms.", "The cut breaks 6.7 Cr–O (1.89 to 2.01 Å) and 5.0 Co–O (2.02 to 2.21 Å) bonds per nm², for the two new faces together.", "The slab's two sides differ, so its energy and stress are their means, and any pair of numbers is in the order of the terminations.", "With a U, the d or f electrons at a face may have several states, and no other was sought.", "The slab is bare and stoichiometric. A learned potential (PET-OMat) chose its cut.", "The remaining notes are on the crystal's structure and ground state.", "In our tests on oxides, the gap in r²SCAN with a U missed measured ones by 0.5 eV on average, and was about as often too wide as too narrow.", "r²SCAN+U can choose the wrong magnetic order, or give one to a crystal that really has none."], "caution": "Some of these results are doubtful; see the notes after them.", "structure": {"cell": {"a": 6.296, "b": 7.875, "c": 9.274, "alpha": 105.27, "beta": 108.17, "gamma": 101.89}, "sites": [["Co", "1a", 0, 0, 0], ["Co", "2i", 0.2982, 0.814, 0.2956], ["Cr", "2i", 0.05, 0.7155, 0.5233], ["Cr", "2i", 0.3807, 0.4586, 0.1086], ["P", "2i", 0.0953, 0.5963, 0.8337], ["P", "2i", 0.22, 0.1462, 0.7655], ["P", "2i", 0.3905, 0.2352, 0.3665], ["O", "2i", 0.0083, 0.1847, 0.6544], ["O", "2i", 0.0714, 0.548, 0.6543], ["O", "2i", 0.1212, 0.7925, 0.9171], ["O", "2i", 0.1204, 0.5351, 0.16], ["O", "2i", 0.2076, 0.9467, 0.7028], ["O", "2i", 0.2205, 0.2003, 0.9399], ["O", "2i", 0.2474, 0.2875, 0.4652], ["O", "2i", 0.2657, 0.0374, 0.2373], ["O", "2i", 0.3159, 0.5428, 0.9185], ["O", "2i", 0.3709, 0.7595, 0.5087], ["O", "2i", 0.4459, 0.3699, 0.283], ["O", "2i", 0.4517, 0.2679, 0.7693]], "relaxed_in": "r²SCAN+U (U = 2.3 eV on Co and 1 eV on Cr)", "starting_structure": "a calculated one from the Materials Project", "slab": {"atoms": 148, "thickness_A": 26.9, "surface_cell": {"a": 6.3, "b": 9.61, "gamma": 79.3}}}, "values": {"mean_surface_energy_J_per_m2": null, "ionisation_energy_eV": null, "electron_affinity_eV": null}, "ground_state": {"method": "r²SCAN+U", "program": "dft", "energy_above_hull_meV_per_atom": 0, "magnetic_order": "antiferromagnetic"}, "notes_on_the_results": {"notes": ["As cut, the slab has an electric field inside, from a polar cut or from charge that passes between its sides, and it wasn't relaxed. Another termination of this face needn't have one. Such a field tilts a slab's levels, and makes its energy depend on its thickness. So its figures are unreliable, and none is given as a value."], "on_the_method": {"known_error": "None applies, since it gives no value."}}, "run_times": {"this_property": ["The learned potential PET-OMat, first guess at the structure, which DFT may not use (74 atoms): 25 s on 4 vCPUs (AMD EPYC).", "The learned potential PET-OMat, screening and relaxations of candidate slabs, 7 runs: from 7 s (at most 96 atoms) to 18 min (at most 200 atoms, 7 faces) on 16 vCPUs (AMD EPYC), summing to 39 min.", "r²SCAN+U relaxation in a fixed cell, 8 runs (spin-polarised): from 3.1 min (74 atoms, 24 k-points, 6 steps) to 31 min (148 atoms, 6 k-points, cell with vacuum, 8 steps) on 16 vCPUs (AMD EPYC), summing to 88 min.", "r²SCAN+U single point, 16 runs (spin-polarised): from 58 s (74 atoms, 24 k-points) to 22 min (222 atoms, 8 k-points, cell with vacuum) on 16 vCPUs (AMD EPYC), summing to 87 min.", "r²SCAN+U single point, 3 runs (spin-polarised, cell with vacuum): from 15 min (148 atoms, 12 k-points) to 79 min (222 atoms, 36 k-points) on 32 vCPUs (AMD EPYC), summing to 2.4 h.", "r²SCAN+U single point with band energies, 4 runs (spin-polarised): from 32 s (74 atoms, 12 k-points, bands at 1 k-point) to 26 min (222 atoms, 8 k-points, bands at 17 k-points, cell with vacuum) on 16 vCPUs (AMD EPYC), summing to 76 min.", "HSE06 single point with band energies (74 atoms, 6 k-points, bands at 3 k-points, spin-polarised): 1.7 min on 32 vCPUs (AMD EPYC).", "HSE06 single point, with its SCF unconverged, 3 runs (148 atoms, 2 k-points, spin-polarised, cell with vacuum): 45 to 64 min each on 32 vCPUs (Intel Xeon), summing to 2.8 h.", "HSE06 single point, 3 runs (148 atoms, 2 k-points, spin-polarised, cell with vacuum): 3.6 to 4.5 h each on 32 vCPUs (AMD EPYC), summing to 12 h.", "Together these used 644 vCPU-hours.", "These runs were for 5 cuts of its faces together."]}}